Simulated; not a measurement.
{"formula": "Zr6Fe23", "space_group": "Fm-3m", "property": "magnetic ground state among collinear orders", "method": {"name": "r²SCAN", "program": "dft", "known_error": "On metals of V to Ni other than oxides and halides in our tests, it told rightly whether a magnet has a net moment or is an antiferromagnet in 82 of 96, made strong magnets' net moments 14% too large on average, and gave moments to 13 of 22 that have no magnetic order. Its competing phases and elements may have used one too. Put on one zero, their energies agreed within 0.13 meV per atom in nine of ten, but about one magnetic run in fifty ended in another state."}, "notes": ["The moments are spins alone, and a site's is that within a sphere whose radius is about 0.4 of its atom's shortest bond.", "A label such as Fe1 counts that element's sites, in the structure's order.", "Moments that are too large can reverse the polarisation's sign, as they do in iron.", "r²SCAN puts the magnetic metals Cr, Fe and Co too low in energy beside many of their compounds, so one that has been made can seem unstable, most of all where that element is among its competing phases.", "In our tests r²SCAN made most magnetic metals' net moments too large, a few by over half. A weak moment can be several times too large, and even a large one may not be real."], "caution": "Some of these results are doubtful; see the notes after them.", "structure": {"cell": {"a": 11.749}, "sites": [["Zr", "24e", 0.2956, 0, 0], ["Fe", "4a", 0, 0, 0], ["Fe", "24d", 0, 0.25, 0.25], ["Fe", "32f", 0.1215, 0.1215, 0.1215], ["Fe", "32f", 0.3267, 0.3267, 0.3267]], "relaxed_in": "r²SCAN", "starting_structure": "a calculated one from the Materials Project"}, "values": {"magnetic_order": "ferrimagnetic", "kind_of_order_is_decided_in_this_method": true, "net_moment_μB_per_formula_unit": 50.45, "magnetisation_T": 1.45, "site_moments_μB": {"Zr": -0.66, "Fe1": 2.63, "Fe2": 2.48, "Fe3": 2.81, "Fe4": 2.59}, "spin_polarisation_at_fermi_level_percent": -33, "list_of_orders": [{"order": "parallel spins on Fe1, Fe2, Fe3 and Fe4 with Zr opposed", "energy_meV_per_magnetic_atom": 0}, {"order": "spins opposed in none of the Fe2–Fe4 pairs at 2.40 Å, all of the Fe1–Fe3 pairs at 2.47 Å and none of the Fe3–Fe4 pairs at 2.56 Å", "energy_meV_per_magnetic_atom": 62}, {"order": "spins opposed in 1/8 of the Fe2–Fe4 pairs at 2.40 Å, 7/8 of the Fe1–Fe3 pairs at 2.47 Å and 1/4 of the Fe3–Fe4 pairs at 2.56 Å", "energy_meV_per_magnetic_atom": 155}, {"order": "spins opposed in all of the Fe2–Fe4 pairs at 2.40 Å, none of the Fe1–Fe3 pairs at 2.47 Å and all of the Fe3–Fe4 pairs at 2.56 Å", "energy_meV_per_magnetic_atom": 327}]}, "ground_state": {"method": "r²SCAN", "program": "dft", "energy_above_hull_meV_per_atom": 5}, "notes_on_the_results": {"notes": ["By their coarse meshes of k-points, the list's energies can be several meV off.", "The polarisation is averaged over about 0.1 eV, and is negative since it favours the minority spin.", "This is the lowest state found from 13 collinear starts. The list's distances and energies, per Fe, are from rougher runs with fewer k-points, on the structure relaxed from parallel spins. With the two compared states relaxed and with the full k-points, the best other state whose large spins aren't parallel lies 63 meV per Fe higher. The list leaves out further states, from +222 up."]}}